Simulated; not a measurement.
{"formula": "SrPr2Al2O7", "space_group": "I4/mmm", "property": "effective masses", "method": {"name": "r²SCAN without spin–orbit coupling or phonons, as the bare bands' conductivity masses, averaged over each edge's carriers at 300 K", "program": "Our DFT code and BoltzTraP2 26.3.1", "known_error": "We have no test with 4f electrons in the core, and in our tests against HSE06 with spin–orbit coupling, r²SCAN's mean masses were 8% off for the electrons of 12 semiconductors and 13% off for the holes of nine, which were mostly too light."}, "notes": ["A carrier's mass is the harmonic mean over directions.", "The distance to the next band is the least at one k-point, among the states within 0.1 eV of the edge.", "Real 4f levels, which are left out, can lie within the gap, and then take the place of a band edge.", "Values are capped at 50 mₑ. A heavier mass is only rough, and the interpolation's noise can make it far too light.", "Coordinates of k are in the reciprocal axes of the conventional cell.", "The remaining notes are on the crystal's structure and ground state.", "Pr is calculated as trivalent, with its 4f electrons held in the core, so their moment and levels are left out. Its PAW file is pslibrary's, regenerated with an added f projector that was set by agreement with VASP.", "Pr's filled 4f level can really lie above the anions' bands, and narrow the gap greatly.", "The gap in r²SCAN is usually too narrow, unless a real 4f level lies inside it."], "values": {"electron_mass_mₑ": 0.61, "electron_masses_by_direction_mₑ": {"in the ab plane": 0.54, "along c": 0.82}, "electron_density_of_states_mass_mₑ": 0.6, "effective_density_of_conduction_states_at_300_K_per_cm3": 1.2e+19, "conduction_bottom_at": "zone-boundary point k = (0, 0, 1)", "distance_to_the_next_conduction_band_eV": 1.59, "hole_mass_mₑ": 1.4, "hole_masses_by_direction_mₑ": {"in the ab plane": 0.96, "along c": "over 50"}, "hole_density_of_states_mass_mₑ": 3.2, "effective_density_of_valence_states_at_300_K_per_cm3": 1.4e+20, "valence_top_at": "zone-boundary point k = (0.5, 0.5, 0)", "distance_to_the_next_valence_band_eV": 0.0}, "structure": {"cell": {"a": 3.734, "c": 20.418}, "sites": [["Sr", "2a", 0, 0, 0], ["Pr", "4e", 0, 0, 0.1803], ["Al", "4e", 0, 0, 0.4096], ["O", "2b", 0, 0, 0.5], ["O", "4e", 0, 0, 0.2989], ["O", "8g", 0, 0.5, 0.1002]], "relaxed_in": "r²SCAN", "starting_structure": "a calculated one, made by putting other elements into a structure from the Materials Project or the Crystallography Open Database and relaxing it with the learned potential PET-OMat"}, "ground_state": {"method": "r²SCAN", "program": "our DFT code", "energy_above_hull_meV_per_atom": 0, "magnetic_order_without_4f_moments": "none"}, "notes_on_the_results": {"notes": ["Holes, whose edge lies at the zone-boundary point k = (0.5, 0.5, 0): 0.96 mₑ in the ab plane and 1500 along c, with a harmonic mean of 1.43. Their density-of-states mass, with all bands and valleys, is 3.15 mₑ. At the edge's own wavevector, the next band lies 0.02 eV lower. Among the states within 0.1 eV of the edge, that vertical distance falls to zero."]}, "run_times": {"this_property": ["Our DFT code, r²SCAN single point with band energies, 2 runs (12 atoms, 72 k-points): 8 s (bands at 1 k-point) and 9 s (bands at 51 k-points) on 4 vCPUs (Intel Xeon).", "Our DFT code, r²SCAN single point with band energies, 4 runs (12 atoms, 72 k-points): from 6 s (bands at 143 k-points) to 12 s (bands at 320 k-points) on 16 vCPUs (Intel Xeon), summing to 32 s.", "BoltzTraP2, band interpolation and Boltzmann transport (12 atoms, 5 bands, 327 irreducible k-points): 7 s on 4 vCPUs (AMD EPYC).", "Together these used 10 vCPU-minutes."]}}